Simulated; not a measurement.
{"series": "On the (111) face of a fluorite difluoride, a metal atom takes 1 NMe₂ in exchange for the surface's halide", "what_changes": "the compound", "about": "These values are gathered from the members' own records, and the series may have further members that aren't given here. A pair of members is compared in the methods that have both. The methods disagree on it if two put it in opposite orders, each by more than any stated margin, and it's otherwise too close to tell if one is within that margin. Signs are counted likewise. A percentage is null where the mean size is within the margin. Agreement between methods doesn't show that they're right.", "quantities": [{"quantity": "the energy to take up the last ligand from its acid, in eV", "methods_and_checks": ["A model of a step in thermal atomic layer etching. Materials and reagents are varied systematically, so this pair needn't be a known or workable etch. Each value is the energy of its equation's right side less the left, so a large positive one is a very unfavourable step. What isn't in square brackets is a gas. Each gas is the one written molecule, though some would condense or form dimers, as those of Al and Ga do strongly. Plane-wave PAW DFT, with no zero-point terms. Learned potentials proposed the structures, r²SCAN+rVV10 converged them, and any other method is a single point on those. RPBE has no dispersion term, so can put a state that dispersion binds, as it does a large adsorbed molecule, far too high. This sort missed our check against the temperatures at which chlorosilanes and TiCl₄ begin to etch fluoride powders, which tests only an order. Over 17 cases, the energy of an atom's whole removal from one flat face in r²SCAN+rVV10 put 28 of 38 like pairs (74%) in the measured order, where the mark was 75% and chance gives 50%. Those cases rest on seven slabs, and no other ligand or sort of surface was tested. With two or more ligands on the atom, one search alone can miss a far lower form. "], "members": [{"member": "BaF₂", "note": "[surface] + HNMe₂ → [Ba with 1 NMe₂] + HF. With 1 NMe₂, a ligand is mainly bonded to a neighbouring Ba atom. NMe₂ is dimethylamide.", "r²SCAN+rVV10": 2.22, "HSE06-D3(BJ)": 2.09, "rev-vdW-DF2": 2.2, "RPBE": 2.6, "ωB97M-V": 2.22}, {"member": "CaF₂", "note": "[surface] + HNMe₂ → [Ca with 1 NMe₂] + HF. NMe₂ is dimethylamide.", "r²SCAN+rVV10": 2.2, "HSE06-D3(BJ)": 2.07, "rev-vdW-DF2": 2.19, "RPBE": 2.67, "ωB97M-V": 2.21}, {"member": "CdF₂", "note": "[surface] + HNMe₂ → [Cd with 1 NMe₂] + HF. NMe₂ is dimethylamide. By a learned potential, the surface with 1 NMe₂ on its Cd atom and 1 F fewer is metastable by about 1.3 eV.", "r²SCAN+rVV10": 0.99, "HSE06-D3(BJ)": 0.9, "rev-vdW-DF2": 0.87, "RPBE": 1.46, "ωB97M-V": 1.04}, {"member": "PbF₂", "note": "[surface] + HNMe₂ → [Pb with 1 NMe₂] + HF. NMe₂ is dimethylamide. With a first anionic ligand this site rebuilds locally, which in three cases gained only 0.1 to 0.2 eV in r²SCAN+rVV10. The other methods probably differ mostly over that, and not over the exchange. The vacancy rebuilds likewise. The whole face can rebuild to a lower form. Its own record lists a doubt.", "r²SCAN+rVV10": 1.5, "HSE06-D3(BJ)": 1.51, "rev-vdW-DF2": 1.73, "RPBE": 2.34, "ωB97M-V": 1.57}, {"member": "SrF₂", "note": "[surface] + HNMe₂ → [Sr with 1 NMe₂] + HF. NMe₂ is dimethylamide.", "r²SCAN+rVV10": 2.22, "HSE06-D3(BJ)": 2.09, "rev-vdW-DF2": 2.21, "RPBE": 2.64, "ωB97M-V": 2.22}], "agreement": {"margin": 0.03, "all methods but RPBE": {"on_each_member's_sign": {"agree": 5, "disagree": 0}, "on_each_pair's_order": {"agree": 7, "disagree": 0, "too_close_to_tell": 3}}, "all methods": {"on_each_member's_sign": {"agree": 5, "disagree": 0}, "on_each_pair's_order": {"agree": 7, "disagree": 0, "too_close_to_tell": 3}}, "HSE06-D3(BJ) against r²SCAN+rVV10": {"on_each_member's_sign": {"agree": 5, "disagree": 0}, "on_each_pair's_order": {"agree": 7, "disagree": 0, "too_close_to_tell": 3}, "mean_difference": -0.094, "mean_absolute_difference_as_percent_of_the_mean_size": 5.4, "mean_absolute_difference_in_changes_between_members_as_percent_of_their_mean_size": 10.1}, "rev-vdW-DF2 against r²SCAN+rVV10": {"on_each_member's_sign": {"agree": 5, "disagree": 0}, "on_each_pair's_order": {"agree": 7, "disagree": 0, "too_close_to_tell": 3}, "mean_difference": 0.014, "mean_absolute_difference_as_percent_of_the_mean_size": 4.3, "mean_absolute_difference_in_changes_between_members_as_percent_of_their_mean_size": 22.3}, "ωB97M-V against r²SCAN+rVV10": {"on_each_member's_sign": {"agree": 5, "disagree": 0}, "on_each_pair's_order": {"agree": 7, "disagree": 0, "too_close_to_tell": 3}, "mean_difference": 0.026, "mean_absolute_difference_as_percent_of_the_mean_size": 1.4, "mean_absolute_difference_in_changes_between_members_as_percent_of_their_mean_size": 6.0}, "RPBE against r²SCAN+rVV10": {"on_each_member's_sign": {"agree": 5, "disagree": 0}, "on_each_pair's_order": {"agree": 7, "disagree": 0, "too_close_to_tell": 3}, "mean_difference": 0.516, "mean_absolute_difference_as_percent_of_the_mean_size": 28.3, "mean_absolute_difference_in_changes_between_members_as_percent_of_their_mean_size": 30.5}}}, {"quantity": "the energy for the atom to leave with its ligands, in eV", "methods_and_checks": ["A model of a step in thermal atomic layer etching. Materials and reagents are varied systematically, so this pair needn't be a known or workable etch. Each value is the energy of its equation's right side less the left, so a large positive one is a very unfavourable step. What isn't in square brackets is a gas. Each gas is the one written molecule, though some would condense or form dimers, as those of Al and Ga do strongly. Plane-wave PAW DFT, with no zero-point terms. Learned potentials proposed the structures, r²SCAN+rVV10 converged them, and any other method is a single point on those. RPBE has no dispersion term, so can put a state that dispersion binds, as it does a large adsorbed molecule, far too high. This sort missed our check against the temperatures at which chlorosilanes and TiCl₄ begin to etch fluoride powders, which tests only an order. Over 17 cases, the energy of an atom's whole removal from one flat face in r²SCAN+rVV10 put 28 of 38 like pairs (74%) in the measured order, where the mark was 75% and chance gives 50%. Those cases rest on seven slabs, and no other ligand or sort of surface was tested. With two or more ligands on the atom, one search alone can miss a far lower form. "], "members": [{"member": "BaF₂", "note": "[Ba with 1 NMe₂] → [vacancy] + BaF(NMe₂). With 1 NMe₂, a ligand is mainly bonded to a neighbouring Ba atom.", "r²SCAN+rVV10": 5.47, "HSE06-D3(BJ)": 5.42, "rev-vdW-DF2": 4.95, "RPBE": 3.4, "ωB97M-V": 5.7}, {"member": "CaF₂", "note": "[Ca with 1 NMe₂] → [vacancy] + CaF(NMe₂).", "r²SCAN+rVV10": 6.01, "HSE06-D3(BJ)": 5.99, "rev-vdW-DF2": 5.35, "RPBE": 3.75, "ωB97M-V": 6.13}, {"member": "CdF₂", "note": "[Cd with 1 NMe₂] → [vacancy] + CdF(NMe₂). By a learned potential, the surface with 1 NMe₂ on its Cd atom and 1 F fewer is metastable by about 1.3 eV.", "r²SCAN+rVV10": 4.38, "HSE06-D3(BJ)": 3.86, "rev-vdW-DF2": 3.42, "RPBE": 1.59, "ωB97M-V": 4.3}, {"member": "PbF₂", "note": "[Pb with 1 NMe₂] → [vacancy] + PbF(NMe₂). With a first anionic ligand this site rebuilds locally, which in three cases gained only 0.1 to 0.2 eV in r²SCAN+rVV10. The other methods probably differ mostly over that, and not over the exchange. The vacancy rebuilds likewise. The whole face can rebuild to a lower form. Its own record lists a doubt.", "r²SCAN+rVV10": 2.04, "HSE06-D3(BJ)": 2.35, "rev-vdW-DF2": 2.23, "RPBE": 1.4, "ωB97M-V": 2.07}, {"member": "SrF₂", "note": "[Sr with 1 NMe₂] → [vacancy] + SrF(NMe₂).", "r²SCAN+rVV10": 6.26, "HSE06-D3(BJ)": 6.19, "rev-vdW-DF2": 5.65, "RPBE": 4.1, "ωB97M-V": 6.36}], "agreement": {"margin": 0.03, "all methods but RPBE": {"on_each_member's_sign": {"agree": 5, "disagree": 0}, "on_each_pair's_order": {"agree": 10, "disagree": 0}}, "all methods": {"on_each_member's_sign": {"agree": 5, "disagree": 0}, "on_each_pair's_order": {"agree": 10, "disagree": 0}}, "HSE06-D3(BJ) against r²SCAN+rVV10": {"on_each_member's_sign": {"agree": 5, "disagree": 0}, "on_each_pair's_order": {"agree": 10, "disagree": 0}, "mean_difference": -0.07, "mean_absolute_difference_as_percent_of_the_mean_size": 4.0, "mean_absolute_difference_in_changes_between_members_as_percent_of_their_mean_size": 17.0}, "rev-vdW-DF2 against r²SCAN+rVV10": {"on_each_member's_sign": {"agree": 5, "disagree": 0}, "on_each_pair's_order": {"agree": 10, "disagree": 0}, "mean_difference": -0.512, "mean_absolute_difference_as_percent_of_the_mean_size": 12.2, "mean_absolute_difference_in_changes_between_members_as_percent_of_their_mean_size": 24.2}, "ωB97M-V against r²SCAN+rVV10": {"on_each_member's_sign": {"agree": 5, "disagree": 0}, "on_each_pair's_order": {"agree": 10, "disagree": 0}, "mean_difference": 0.08, "mean_absolute_difference_as_percent_of_the_mean_size": 2.3, "mean_absolute_difference_in_changes_between_members_as_percent_of_their_mean_size": 7.1}, "RPBE against r²SCAN+rVV10": {"on_each_member's_sign": {"agree": 5, "disagree": 0}, "on_each_pair's_order": {"agree": 10, "disagree": 0}, "mean_difference": -1.98, "mean_absolute_difference_as_percent_of_the_mean_size": 41.1, "mean_absolute_difference_in_changes_between_members_as_percent_of_their_mean_size": 44.6}}}, {"quantity": "the energy of the whole removal from this site, in eV", "methods_and_checks": ["A model of a step in thermal atomic layer etching. Materials and reagents are varied systematically, so this pair needn't be a known or workable etch. Each value is the energy of its equation's right side less the left, so a large positive one is a very unfavourable step. What isn't in square brackets is a gas. Each gas is the one written molecule, though some would condense or form dimers, as those of Al and Ga do strongly. Plane-wave PAW DFT, with no zero-point terms. Learned potentials proposed the structures, r²SCAN+rVV10 converged them, and any other method is a single point on those. RPBE has no dispersion term, so can put a state that dispersion binds, as it does a large adsorbed molecule, far too high. This sort missed our check against the temperatures at which chlorosilanes and TiCl₄ begin to etch fluoride powders, which tests only an order. Over 17 cases, the energy of an atom's whole removal from one flat face in r²SCAN+rVV10 put 28 of 38 like pairs (74%) in the measured order, where the mark was 75% and chance gives 50%. Those cases rest on seven slabs, and no other ligand or sort of surface was tested. With two or more ligands on the atom, one search alone can miss a far lower form. "], "members": [{"member": "BaF₂", "note": "[surface] + HNMe₂ → [vacancy] + BaF(NMe₂) + HF.", "r²SCAN+rVV10": 7.69, "HSE06-D3(BJ)": 7.5, "rev-vdW-DF2": 7.14, "RPBE": 6.0, "ωB97M-V": 7.92}, {"member": "CaF₂", "note": "[surface] + HNMe₂ → [vacancy] + CaF(NMe₂) + HF.", "r²SCAN+rVV10": 8.21, "HSE06-D3(BJ)": 8.06, "rev-vdW-DF2": 7.54, "RPBE": 6.41, "ωB97M-V": 8.34}, {"member": "CdF₂", "note": "[surface] + HNMe₂ → [vacancy] + CdF(NMe₂) + HF.", "r²SCAN+rVV10": 5.37, "HSE06-D3(BJ)": 4.76, "rev-vdW-DF2": 4.29, "RPBE": 3.05, "ωB97M-V": 5.35}, {"member": "PbF₂", "note": "[surface] + HNMe₂ → [vacancy] + PbF(NMe₂) + HF. With a first anionic ligand this site rebuilds locally, which in three cases gained only 0.1 to 0.2 eV in r²SCAN+rVV10. The other methods probably differ mostly over that, and not over the exchange. The vacancy rebuilds likewise. The whole face can rebuild to a lower form. Its own record lists a doubt.", "r²SCAN+rVV10": 3.53, "HSE06-D3(BJ)": 3.86, "rev-vdW-DF2": 3.96, "RPBE": 3.74, "ωB97M-V": 3.64}, {"member": "SrF₂", "note": "[surface] + HNMe₂ → [vacancy] + SrF(NMe₂) + HF.", "r²SCAN+rVV10": 8.48, "HSE06-D3(BJ)": 8.28, "rev-vdW-DF2": 7.86, "RPBE": 6.74, "ωB97M-V": 8.58}], "agreement": {"margin": 0.03, "all methods but RPBE": {"on_each_member's_sign": {"agree": 5, "disagree": 0}, "on_each_pair's_order": {"agree": 10, "disagree": 0}}, "all methods": {"on_each_member's_sign": {"agree": 5, "disagree": 0}, "on_each_pair's_order": {"agree": 9, "disagree": 1}}, "HSE06-D3(BJ) against r²SCAN+rVV10": {"on_each_member's_sign": {"agree": 5, "disagree": 0}, "on_each_pair's_order": {"agree": 10, "disagree": 0}, "mean_difference": -0.164, "mean_absolute_difference_as_percent_of_the_mean_size": 4.4, "mean_absolute_difference_in_changes_between_members_as_percent_of_their_mean_size": 15.1}, "rev-vdW-DF2 against r²SCAN+rVV10": {"on_each_member's_sign": {"agree": 5, "disagree": 0}, "on_each_pair's_order": {"agree": 10, "disagree": 0}, "mean_difference": -0.498, "mean_absolute_difference_as_percent_of_the_mean_size": 10.1, "mean_absolute_difference_in_changes_between_members_as_percent_of_their_mean_size": 24.6}, "ωB97M-V against r²SCAN+rVV10": {"on_each_member's_sign": {"agree": 5, "disagree": 0}, "on_each_pair's_order": {"agree": 10, "disagree": 0}, "mean_difference": 0.11, "mean_absolute_difference_as_percent_of_the_mean_size": 1.8, "mean_absolute_difference_in_changes_between_members_as_percent_of_their_mean_size": 4.2}, "RPBE against r²SCAN+rVV10": {"on_each_member's_sign": {"agree": 5, "disagree": 0}, "on_each_pair's_order": {"agree": 9, "disagree": 1}, "mean_difference": -1.47, "mean_absolute_difference_as_percent_of_the_mean_size": 23.3, "mean_absolute_difference_in_changes_between_members_as_percent_of_their_mean_size": 40.6}}}, {"quantity": "the energy of the whole removal from the bulk crystal, in eV", "methods_and_checks": ["A model of a step in thermal atomic layer etching. Materials and reagents are varied systematically, so this pair needn't be a known or workable etch. Each value is the energy of its equation's right side less the left, so a large positive one is a very unfavourable step. What isn't in square brackets is a gas. Each gas is the one written molecule, though some would condense or form dimers, as those of Al and Ga do strongly. Plane-wave PAW DFT, with no zero-point terms. Learned potentials proposed the structures, r²SCAN+rVV10 converged them, and any other method is a single point on those. RPBE has no dispersion term, so can put a state that dispersion binds, as it does a large adsorbed molecule, far too high. This sort missed our check against the temperatures at which chlorosilanes and TiCl₄ begin to etch fluoride powders, which tests only an order. Over 17 cases, the energy of an atom's whole removal from one flat face in r²SCAN+rVV10 put 28 of 38 like pairs (74%) in the measured order, where the mark was 75% and chance gives 50%. Those cases rest on seven slabs, and no other ligand or sort of surface was tested. With two or more ligands on the atom, one search alone can miss a far lower form. "], "members": [{"member": "BaF₂", "note": "[Ba's share of the crystal] + HNMe₂ → BaF(NMe₂) + HF.", "r²SCAN+rVV10": 5.74, "HSE06-D3(BJ)": 5.66, "rev-vdW-DF2": 5.33, "RPBE": 4.48, "ωB97M-V": 5.87}, {"member": "CaF₂", "note": "[Ca's share of the crystal] + HNMe₂ → CaF(NMe₂) + HF.", "r²SCAN+rVV10": 6.27, "HSE06-D3(BJ)": 6.18, "rev-vdW-DF2": 5.74, "RPBE": 4.86, "ωB97M-V": 6.28}, {"member": "CdF₂", "note": "[Cd's share of the crystal] + HNMe₂ → CdF(NMe₂) + HF.", "r²SCAN+rVV10": 3.89, "HSE06-D3(BJ)": 3.49, "rev-vdW-DF2": 3.04, "RPBE": 2.14, "ωB97M-V": 3.83}, {"member": "PbF₂", "note": "[Pb's share of the crystal] + HNMe₂ → PbF(NMe₂) + HF. Its own record lists a doubt.", "r²SCAN+rVV10": 3.27, "HSE06-D3(BJ)": 3.12, "rev-vdW-DF2": 2.93, "RPBE": 2.21, "ωB97M-V": 3.27}, {"member": "SrF₂", "note": "[Sr's share of the crystal] + HNMe₂ → SrF(NMe₂) + HF.", "r²SCAN+rVV10": 6.32, "HSE06-D3(BJ)": 6.21, "rev-vdW-DF2": 5.84, "RPBE": 4.98, "ωB97M-V": 6.34}], "agreement": {"margin": 0.03, "all methods but RPBE": {"on_each_member's_sign": {"agree": 5, "disagree": 0}, "on_each_pair's_order": {"agree": 9, "disagree": 0, "too_close_to_tell": 1}}, "all methods": {"on_each_member's_sign": {"agree": 5, "disagree": 0}, "on_each_pair's_order": {"agree": 8, "disagree": 1, "too_close_to_tell": 1}}, "HSE06-D3(BJ) against r²SCAN+rVV10": {"on_each_member's_sign": {"agree": 5, "disagree": 0}, "on_each_pair's_order": {"agree": 9, "disagree": 0, "too_close_to_tell": 1}, "mean_difference": -0.166, "mean_absolute_difference_as_percent_of_the_mean_size": 3.3, "mean_absolute_difference_in_changes_between_members_as_percent_of_their_mean_size": 8.3}, "rev-vdW-DF2 against r²SCAN+rVV10": {"on_each_member's_sign": {"agree": 5, "disagree": 0}, "on_each_pair's_order": {"agree": 10, "disagree": 0}, "mean_difference": -0.522, "mean_absolute_difference_as_percent_of_the_mean_size": 10.2, "mean_absolute_difference_in_changes_between_members_as_percent_of_their_mean_size": 13.4}, "ωB97M-V against r²SCAN+rVV10": {"on_each_member's_sign": {"agree": 5, "disagree": 0}, "on_each_pair's_order": {"agree": 10, "disagree": 0}, "mean_difference": 0.02, "mean_absolute_difference_as_percent_of_the_mean_size": 0.9, "mean_absolute_difference_in_changes_between_members_as_percent_of_their_mean_size": 4.7}, "RPBE against r²SCAN+rVV10": {"on_each_member's_sign": {"agree": 5, "disagree": 0}, "on_each_pair's_order": {"agree": 9, "disagree": 1}, "mean_difference": -1.36, "mean_absolute_difference_as_percent_of_the_mean_size": 26.8, "mean_absolute_difference_in_changes_between_members_as_percent_of_their_mean_size": 18.0}}}, {"quantity": "the energy to take up the last ligand from another reagent, in eV", "methods_and_checks": ["A model of a step in thermal atomic layer etching. Materials and reagents are varied systematically, so this pair needn't be a known or workable etch. Each value is the energy of its equation's right side less the left, so a large positive one is a very unfavourable step. What isn't in square brackets is a gas. Each gas is the one written molecule, though some would condense or form dimers, as those of Al and Ga do strongly. Plane-wave PAW DFT, with no zero-point terms. Learned potentials proposed the structures, r²SCAN+rVV10 converged them, and any other method is a single point on those. RPBE has no dispersion term, so can put a state that dispersion binds, as it does a large adsorbed molecule, far too high. This sort missed our check against the temperatures at which chlorosilanes and TiCl₄ begin to etch fluoride powders, which tests only an order. Over 17 cases, the energy of an atom's whole removal from one flat face in r²SCAN+rVV10 put 28 of 38 like pairs (74%) in the measured order, where the mark was 75% and chance gives 50%. Those cases rest on seven slabs, and no other ligand or sort of surface was tested. With two or more ligands on the atom, one search alone can miss a far lower form. "], "members": [{"member": "BaF₂", "note": "[surface] + Ga(NMe₂)₃ → [Ba with 1 NMe₂] + GaF(NMe₂)₂. With 1 NMe₂, a ligand is mainly bonded to a neighbouring Ba atom.", "r²SCAN+rVV10": 1.49, "HSE06-D3(BJ)": 1.41, "rev-vdW-DF2": 1.5, "RPBE": 1.68, "ωB97M-V": 1.52}, {"member": "CaF₂", "note": "[surface] + Ga(NMe₂)₃ → [Ca with 1 NMe₂] + GaF(NMe₂)₂.", "r²SCAN+rVV10": 1.46, "HSE06-D3(BJ)": 1.39, "rev-vdW-DF2": 1.5, "RPBE": 1.75, "ωB97M-V": 1.52}, {"member": "CdF₂", "note": "[surface] + Ga(NMe₂)₃ → [Cd with 1 NMe₂] + GaF(NMe₂)₂. By a learned potential, the surface with 1 NMe₂ on its Cd atom and 1 F fewer is metastable by about 1.3 eV.", "r²SCAN+rVV10": 0.25, "HSE06-D3(BJ)": 0.21, "rev-vdW-DF2": 0.17, "RPBE": 0.55, "ωB97M-V": 0.35}, {"member": "PbF₂", "note": "[surface] + Ga(NMe₂)₃ → [Pb with 1 NMe₂] + GaF(NMe₂)₂. With a first anionic ligand this site rebuilds locally, which in three cases gained only 0.1 to 0.2 eV in r²SCAN+rVV10. The other methods probably differ mostly over that, and not over the exchange. The vacancy rebuilds likewise. The whole face can rebuild to a lower form. Its own record lists a doubt.", "r²SCAN+rVV10": 0.76, "HSE06-D3(BJ)": 0.83, "rev-vdW-DF2": 1.03, "RPBE": 1.43, "ωB97M-V": 0.88}, {"member": "SrF₂", "note": "[surface] + Ga(NMe₂)₃ → [Sr with 1 NMe₂] + GaF(NMe₂)₂.", "r²SCAN+rVV10": 1.49, "HSE06-D3(BJ)": 1.41, "rev-vdW-DF2": 1.52, "RPBE": 1.73, "ωB97M-V": 1.52}], "agreement": {"margin": 0.03, "all methods but RPBE": {"on_each_member's_sign": {"agree": 5, "disagree": 0}, "on_each_pair's_order": {"agree": 7, "disagree": 0, "too_close_to_tell": 3}}, "all methods": {"on_each_member's_sign": {"agree": 5, "disagree": 0}, "on_each_pair's_order": {"agree": 7, "disagree": 0, "too_close_to_tell": 3}}, "HSE06-D3(BJ) against r²SCAN+rVV10": {"on_each_member's_sign": {"agree": 5, "disagree": 0}, "on_each_pair's_order": {"agree": 7, "disagree": 0, "too_close_to_tell": 3}, "mean_difference": -0.04, "mean_absolute_difference_as_percent_of_the_mean_size": 6.2, "mean_absolute_difference_in_changes_between_members_as_percent_of_their_mean_size": 10.6}, "rev-vdW-DF2 against r²SCAN+rVV10": {"on_each_member's_sign": {"agree": 5, "disagree": 0}, "on_each_pair's_order": {"agree": 7, "disagree": 0, "too_close_to_tell": 3}, "mean_difference": 0.054, "mean_absolute_difference_as_percent_of_the_mean_size": 7.9, "mean_absolute_difference_in_changes_between_members_as_percent_of_their_mean_size": 22.7}, "ωB97M-V against r²SCAN+rVV10": {"on_each_member's_sign": {"agree": 5, "disagree": 0}, "on_each_pair's_order": {"agree": 7, "disagree": 0, "too_close_to_tell": 3}, "mean_difference": 0.068, "mean_absolute_difference_as_percent_of_the_mean_size": 6.2, "mean_absolute_difference_in_changes_between_members_as_percent_of_their_mean_size": 7.8}, "RPBE against r²SCAN+rVV10": {"on_each_member's_sign": {"agree": 5, "disagree": 0}, "on_each_pair's_order": {"agree": 7, "disagree": 0, "too_close_to_tell": 3}, "mean_difference": 0.338, "mean_absolute_difference_as_percent_of_the_mean_size": 31.0, "mean_absolute_difference_in_changes_between_members_as_percent_of_their_mean_size": 31.8}}}, {"quantity": "the energy of the whole removal from this site by that reagent, in eV", "methods_and_checks": ["A model of a step in thermal atomic layer etching. Materials and reagents are varied systematically, so this pair needn't be a known or workable etch. Each value is the energy of its equation's right side less the left, so a large positive one is a very unfavourable step. What isn't in square brackets is a gas. Each gas is the one written molecule, though some would condense or form dimers, as those of Al and Ga do strongly. Plane-wave PAW DFT, with no zero-point terms. Learned potentials proposed the structures, r²SCAN+rVV10 converged them, and any other method is a single point on those. RPBE has no dispersion term, so can put a state that dispersion binds, as it does a large adsorbed molecule, far too high. This sort missed our check against the temperatures at which chlorosilanes and TiCl₄ begin to etch fluoride powders, which tests only an order. Over 17 cases, the energy of an atom's whole removal from one flat face in r²SCAN+rVV10 put 28 of 38 like pairs (74%) in the measured order, where the mark was 75% and chance gives 50%. Those cases rest on seven slabs, and no other ligand or sort of surface was tested. With two or more ligands on the atom, one search alone can miss a far lower form. "], "members": [{"member": "BaF₂", "note": "[surface] + Ga(NMe₂)₃ → [vacancy] + BaF(NMe₂) + GaF(NMe₂)₂.", "r²SCAN+rVV10": 6.95, "HSE06-D3(BJ)": 6.82, "rev-vdW-DF2": 6.45, "RPBE": 5.08, "ωB97M-V": 7.22}, {"member": "CaF₂", "note": "[surface] + Ga(NMe₂)₃ → [vacancy] + CaF(NMe₂) + GaF(NMe₂)₂.", "r²SCAN+rVV10": 7.47, "HSE06-D3(BJ)": 7.38, "rev-vdW-DF2": 6.85, "RPBE": 5.5, "ωB97M-V": 7.64}, {"member": "CdF₂", "note": "[surface] + Ga(NMe₂)₃ → [vacancy] + CdF(NMe₂) + GaF(NMe₂)₂.", "r²SCAN+rVV10": 4.63, "HSE06-D3(BJ)": 4.08, "rev-vdW-DF2": 3.6, "RPBE": 2.14, "ωB97M-V": 4.65}, {"member": "PbF₂", "note": "[surface] + Ga(NMe₂)₃ → [vacancy] + PbF(NMe₂) + GaF(NMe₂)₂. With a first anionic ligand this site rebuilds locally, which in three cases gained only 0.1 to 0.2 eV in r²SCAN+rVV10. The other methods probably differ mostly over that, and not over the exchange. The vacancy rebuilds likewise. The whole face can rebuild to a lower form. Its own record lists a doubt.", "r²SCAN+rVV10": 2.8, "HSE06-D3(BJ)": 3.18, "rev-vdW-DF2": 3.27, "RPBE": 2.83, "ωB97M-V": 2.95}, {"member": "SrF₂", "note": "[surface] + Ga(NMe₂)₃ → [vacancy] + SrF(NMe₂) + GaF(NMe₂)₂.", "r²SCAN+rVV10": 7.74, "HSE06-D3(BJ)": 7.6, "rev-vdW-DF2": 7.17, "RPBE": 5.83, "ωB97M-V": 7.88}], "agreement": {"margin": 0.03, "all methods but RPBE": {"on_each_member's_sign": {"agree": 5, "disagree": 0}, "on_each_pair's_order": {"agree": 10, "disagree": 0}}, "all methods": {"on_each_member's_sign": {"agree": 5, "disagree": 0}, "on_each_pair's_order": {"agree": 9, "disagree": 1}}, "HSE06-D3(BJ) against r²SCAN+rVV10": {"on_each_member's_sign": {"agree": 5, "disagree": 0}, "on_each_pair's_order": {"agree": 10, "disagree": 0}, "mean_difference": -0.106, "mean_absolute_difference_as_percent_of_the_mean_size": 4.4, "mean_absolute_difference_in_changes_between_members_as_percent_of_their_mean_size": 15.0}, "rev-vdW-DF2 against r²SCAN+rVV10": {"on_each_member's_sign": {"agree": 5, "disagree": 0}, "on_each_pair's_order": {"agree": 10, "disagree": 0}, "mean_difference": -0.45, "mean_absolute_difference_as_percent_of_the_mean_size": 10.8, "mean_absolute_difference_in_changes_between_members_as_percent_of_their_mean_size": 24.5}, "ωB97M-V against r²SCAN+rVV10": {"on_each_member's_sign": {"agree": 5, "disagree": 0}, "on_each_pair's_order": {"agree": 10, "disagree": 0}, "mean_difference": 0.15, "mean_absolute_difference_as_percent_of_the_mean_size": 2.5, "mean_absolute_difference_in_changes_between_members_as_percent_of_their_mean_size": 4.2}, "RPBE against r²SCAN+rVV10": {"on_each_member's_sign": {"agree": 5, "disagree": 0}, "on_each_pair's_order": {"agree": 9, "disagree": 1}, "mean_difference": -1.64, "mean_absolute_difference_as_percent_of_the_mean_size": 27.9, "mean_absolute_difference_in_changes_between_members_as_percent_of_their_mean_size": 40.4}}}]}